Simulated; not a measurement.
{"material": "amorphous SiO₂/largely crystalline HfO₂ with an oxide layer of 75% Mo and 25% Ba", "family": "dipole layers between amorphous silica and largely crystalline hafnia", "design": {"dopant": "Mo", "codopant": "Ba", "share": 25}, "added_cations_1e14_per_cm2": {"Ba": 1.81, "Mo": 5.44}, "method": "Learned potentials made this structure. NEP89 quenched the two films, and PET-MAD relaxed them, and then, with every mass set to 25 u, melted the middle of the stack at 5000 K, held it at 3200 K for 4.5 ps, cooled it to 1400 K in 9 ps and then to 100 K, and relaxed it. r²SCAN at 500 eV (PAW, Γ point, dipole correction) then relaxed it for up to 12 steps, towards 0.12 eV/Å. Atoms tagged 0 stayed where the potentials put them, and those tagged 2 moved as one body. The undoped stacks' and crystalline oxides' values were calculated beforehand in the DFT code, with the same PAW files. A threshold shift is the vacuum step of a blank, which is the same stack with a layer of HfO₂, less this stack's.", "check_against_measurements": "This method missed its check: for six elements, differences between mean shifts were 0.32 V off, where 0.25 was allowed and predicting no change gives 0.44. That supports a large change's direction, and not its size. The other quantities are unchecked. No measured shift was compared for Ba. No measured shift was compared for Mo.", "limits": "There is no silicon channel, gate metal or fixed charge, and the layer was put at the interface by hand. The potentials have no explicit long-range electrostatics. PET-MAD's energies favour large dipoles more than r²SCAN's do, so it probably exaggerates differences between layers. The slab's free faces can set its gap. The melt's height is fixed by an assumed volume for each oxide, which the added thickness mostly repeats.", "note": "This is one small glass. Its step scatters from glass to glass by 0.6 to 1.2 V, depending on the layer, so only the mean of many is a prediction. A state's shares are as the DFT code divides it among the atoms, and another division would give other shares.", "zero_of_the_shifts": "The blank only adds HfO₂ to HfO₂, which should shift nothing, yet its vacuum step lies 0.26 ± 0.05 V from that of the stack with no layer, for an unknown cause. So the zero of these shifts is unsure by about that much, and those from the blank were mostly more negative than the measured ones.", "threshold_shift_of_all_cells_V": {"mean": -0.727, "standard_error": 0.089, "cells": 125, "mean_from_the_stack_with_no_layer": -0.458}, "r2SCAN": {"vacuum_step_hafnia_less_silica_eV": -1.51, "slab_gap_eV": 1.62, "highest_filled_state_shares": {"O": 0.94, "Si": 0.05, "Hf": 0.0, "Mo": 0.0, "Ba": 0.01}, "lowest_empty_state_shares": {"O": 0.38, "Si": 0.02, "Hf": 0.0, "Mo": 0.6, "Ba": 0.0}, "threshold_shift_V": 0.407, "largest_force_left_eV_per_angstrom": 0.077, "dopants": {"Ba": {"effective_coordination_number": 4.0, "oxygen_bond_angstrom": 2.653, "share_of_its_oxygens_on_Si": 0.71, "share_of_its_oxygens_on_Hf": 0.29}, "Mo": {"effective_coordination_number": 4.21, "oxygen_bond_angstrom": 1.809, "share_of_its_oxygens_on_Si": 0.2, "share_of_its_oxygens_on_Hf": 0.56}}, "Si_O_Si_bridges": 44, "oxygens_on_one_Si": 8, "O_O_bonds": 0}, "structure_from_the_learned_potentials": {"cell_angstrom": [10.5, 10.5, 30.0], "elements": "O Si O Si O O Si Si O Si O Si O O O O Si O O O O Si Si O O O Si O O O O O Si O O O O Si O O O O Si O O Si Si Si O O O Si O O Si O O O O O O Si Si O O O O O Si Si Si Si O O O O O Hf O Hf O Hf O O O O Hf O O O Hf O O O Hf Hf O O O O O Hf O O O Hf O O O O O Hf Hf Hf Hf Hf Hf O O Hf O O O O Hf Hf O Hf O O Hf O Hf O O O O Hf Hf Hf O O O O O O O O Mo Mo O O Mo Mo O Ba O Mo O O O Mo O O O O Ba O O O O O", "tags": "1100011110000011101010000110011010101000100101000000110010011111111111001212111211112212122112111112212212221221121221222122121222221111221212111111111111111111111111111111", "positions_angstrom": [[3.147, 0.032, 12.789], [6.588, 3.587, 10.624], [5.775, 4.204, 5.34], [0.482, 7.724, 5.984], [7.397, 4.171, 7.35], [2.582, 3.646, 9.711], [7.965, 9.472, 11.479], [4.323, 0.392, 13.876], [5.405, 1.458, 13.251], [7.151, 4.893, 5.904], [1.87, 5.605, 8.219], [2.647, 4.184, 8.229], [4.549, 8.046, 6.242], [10.038, 4.964, 7.215], [7.056, 2.55, 9.467], [7.133, 5.021, 10.084], [6.511, 6.424, 9.531], [0.224, 9.252, 5.439], [7.682, 7.486, 9.225], [6.677, 8.81, 7.354], [6.968, 3.336, 12.217], [1.114, 0.074, 5.892], [10.056, 5.0, 5.584], [2.691, 8.866, 8.145], [0.391, 0.531, 7.26], [3.171, 7.834, 10.612], [3.463, 3.73, 11.038], [0.072, 7.45, 7.559], [1.223, 1.496, 5.111], [10.256, 6.23, 9.761], [0.797, 0.744, 11.794], [8.544, 4.627, 5.08], [2.393, 8.982, 9.739], [0.797, 4.043, 5.104], [3.407, 5.272, 11.602], [3.434, 2.932, 5.395], [7.096, 9.792, 10.086], [5.918, 7.465, 6.873], [4.088, 4.281, 7.494], [10.306, 6.548, 5.102], [4.978, 9.489, 14.307], [8.363, 1.619, 7.445], [0.286, 5.98, 8.24], [2.902, 2.42, 11.83], [2.669, 10.062, 5.945], [6.314, 2.751, 13.599], [9.507, 0.617, 8.068], [7.537, 9.067, 8.7], [5.611, 6.534, 8.165], [2.092, 7.518, 5.932], [8.942, 9.605, 8.172], [4.738, 3.371, 6.298], [8.705, 0.354, 11.85], [9.85, 1.13, 9.571], [7.131, 2.637, 7.835], [1.788, 3.089, 7.357], [0.569, 6.95, 12.151], [5.706, 2.26, 7.068], [6.842, 6.506, 5.936], [0.717, 7.464, 18.462], [5.513, 6.793, 10.738], [9.867, 1.363, 11.2], [4.075, 6.778, 11.442], [6.927, 8.948, 12.657], [4.348, 7.376, 12.935], [0.837, 8.676, 10.05], [3.575, 1.013, 15.15], [2.767, 0.004, 10.245], [2.386, 0.862, 11.601], [10.446, 7.529, 10.804], [1.808, 2.898, 5.72], [3.081, 8.616, 6.579], [0.0, 3.9, 16.343], [1.967, 9.007, 24.916], [8.988, 0.136, 21.301], [5.468, 9.005, 24.912], [3.947, 0.647, 19.11], [8.78, 4.014, 19.605], [6.869, 7.998, 18.62], [3.718, 2.608, 24.478], [1.977, 0.274, 21.328], [3.496, 1.515, 20.809], [7.105, 0.206, 19.225], [2.251, 4.764, 17.533], [3.72, 4.077, 23.088], [7.22, 4.076, 23.097], [3.762, 0.533, 17.062], [1.976, 6.564, 24.861], [8.981, 6.562, 17.195], [0.217, 4.08, 23.1], [7.217, 2.603, 24.483], [0.289, 6.386, 15.081], [4.017, 3.306, 19.939], [8.967, 6.563, 24.868], [2.246, 4.35, 19.512], [0.147, 1.217, 20.744], [8.956, 9.316, 17.233], [8.939, 5.325, 21.257], [0.131, 5.034, 19.27], [1.971, 3.756, 24.908], [7.222, 1.351, 22.897], [5.486, 9.622, 19.294], [3.726, 6.606, 22.902], [0.21, 1.354, 22.902], [10.359, 1.071, 16.009], [5.47, 5.195, 23.385], [0.215, 9.326, 23.103], [7.22, 6.604, 22.906], [3.513, 8.598, 19.383], [3.716, 9.326, 23.096], [8.966, 3.755, 24.916], [5.511, 4.568, 19.407], [0.556, 5.895, 16.877], [3.719, 7.857, 24.489], [0.106, 6.644, 20.717], [0.217, 7.859, 24.496], [8.968, 5.196, 23.392], [1.708, 7.947, 20.768], [5.469, 1.312, 24.848], [7.218, 7.856, 24.492], [3.716, 1.351, 22.897], [9.041, 7.801, 20.555], [7.22, 9.323, 23.098], [5.469, 6.562, 24.862], [7.284, 6.932, 20.745], [0.216, 2.608, 24.486], [1.657, 2.614, 20.405], [5.469, 10.439, 23.379], [0.22, 6.606, 22.911], [8.966, 9.007, 24.92], [1.966, 10.443, 23.385], [5.465, 3.754, 24.909], [3.698, 7.087, 20.833], [3.82, 5.836, 19.29], [6.836, 3.063, 19.853], [9.097, 2.623, 20.968], [1.966, 1.316, 24.853], [8.966, 10.443, 23.386], [7.361, 1.308, 20.782], [1.971, 5.196, 23.386], [7.104, 8.122, 15.478], [8.964, 1.313, 24.859], [2.025, 5.463, 21.207], [5.504, 5.503, 21.227], [5.409, 0.458, 21.221], [5.096, 9.675, 17.328], [5.528, 1.924, 16.99], [6.878, 6.449, 13.41], [0.367, 2.283, 17.064], [3.696, 5.678, 16.177], [5.553, 3.859, 14.574], [7.398, 2.425, 14.825], [6.383, 3.243, 16.272], [1.694, 8.901, 18.911], [2.234, 9.616, 17.351], [1.802, 8.141, 14.024], [3.022, 4.838, 14.886], [6.017, 7.83, 13.914], [4.989, 3.486, 10.632], [7.731, 3.676, 17.279], [4.911, 6.748, 15.394], [7.933, 7.995, 17.136], [9.055, 8.292, 11.24], [5.552, 8.083, 20.808], [2.468, 6.972, 16.464], [2.084, 1.978, 17.43], [9.729, 4.85, 13.071], [0.542, 10.163, 19.35], [9.96, 2.271, 18.671], [9.726, 2.862, 11.654], [7.329, 5.519, 19.281], [5.155, 4.595, 17.169]]}, "structure_after_r2SCAN": {"cell_angstrom": [10.5, 10.5, 30.0], "elements": "O Si O Si O O Si Si O Si O Si O O O O Si O O O O Si Si O O O Si O O O O O Si O O O O Si O O O O Si O O Si Si Si O O O Si O O Si O O O O O O Si Si O O O O O Si Si Si Si O O O O O Hf O Hf O Hf O O O O Hf O O O Hf O O O Hf Hf O O O O O Hf O O O Hf O O O O O Hf Hf Hf Hf Hf Hf O O Hf O O O O Hf Hf O Hf O O Hf O Hf O O O O Hf Hf Hf O O O O O O O O Mo Mo O O Mo Mo O Ba O Mo O O O Mo O O O O Ba O O O O O", "tags": "1100011110000011101010000110011010101000100101000000110010011111111111001212111211112212122112111112212212221221121221222122121222221111221212111111111111111111111111111111", "positions_angstrom": [[3.253, 0.056, 12.648], [6.639, 3.635, 10.59], [5.775, 4.204, 5.34], [0.482, 7.724, 5.984], [7.397, 4.171, 7.35], [2.647, 3.637, 9.704], [8.0, 9.556, 11.427], [4.451, 0.474, 13.685], [5.575, 1.46, 13.013], [7.151, 4.893, 5.904], [1.87, 5.605, 8.219], [2.647, 4.184, 8.229], [4.549, 8.046, 6.242], [10.038, 4.964, 7.215], [7.029, 2.555, 9.456], [7.184, 5.052, 10.028], [6.508, 6.437, 9.523], [0.224, 9.252, 5.439], [7.67, 7.51, 9.254], [6.677, 8.81, 7.354], [7.144, 3.382, 12.131], [1.114, 0.074, 5.892], [10.056, 5.0, 5.584], [2.691, 8.866, 8.145], [0.391, 0.531, 7.26], [3.186, 7.922, 10.622], [3.492, 3.788, 11.046], [0.072, 7.45, 7.559], [1.223, 1.496, 5.111], [10.25, 6.261, 9.754], [0.852, 0.75, 11.775], [8.544, 4.627, 5.08], [2.402, 9.04, 9.717], [0.797, 4.043, 5.104], [3.353, 5.336, 11.572], [3.434, 2.932, 5.395], [7.11, 9.857, 10.051], [5.918, 7.465, 6.873], [4.088, 4.281, 7.494], [10.306, 6.548, 5.102], [5.038, 9.575, 14.209], [8.363, 1.619, 7.445], [0.286, 5.98, 8.24], [2.945, 2.46, 11.818], [2.669, 10.062, 5.945], [6.44, 2.752, 13.455], [9.507, 0.617, 8.068], [7.537, 9.067, 8.7], [5.611, 6.534, 8.165], [2.092, 7.518, 5.932], [8.942, 9.605, 8.172], [4.738, 3.371, 6.298], [8.752, 0.421, 11.839], [9.876, 1.137, 9.56], [7.131, 2.637, 7.835], [1.788, 3.089, 7.357], [0.612, 7.032, 12.088], [5.706, 2.26, 7.068], [6.842, 6.506, 5.936], [0.755, 7.638, 18.177], [5.49, 6.766, 10.718], [9.93, 1.401, 11.178], [4.057, 6.821, 11.426], [6.936, 9.034, 12.563], [4.36, 7.43, 12.906], [0.845, 8.736, 10.004], [3.736, 1.253, 14.886], [2.773, 0.081, 10.153], [2.431, 0.915, 11.53], [10.461, 7.589, 10.754], [1.808, 2.898, 5.72], [3.081, 8.616, 6.579], [0.058, 4.067, 15.986], [2.008, 9.27, 24.582], [9.038, 0.372, 20.963], [5.508, 9.268, 24.578], [3.985, 0.858, 18.793], [8.811, 4.229, 19.253], [7.003, 8.244, 18.382], [3.759, 2.871, 24.145], [2.012, 0.503, 20.998], [3.535, 1.73, 20.484], [7.157, 0.452, 18.888], [2.314, 4.843, 17.237], [3.761, 4.34, 22.754], [7.26, 4.339, 22.763], [3.805, 0.668, 16.773], [2.017, 6.827, 24.527], [9.049, 6.669, 17.003], [0.258, 4.343, 22.766], [7.257, 2.866, 24.149], [0.251, 6.596, 14.883], [4.058, 3.531, 19.685], [9.007, 6.826, 24.534], [2.29, 4.546, 19.225], [0.188, 1.426, 20.384], [9.182, 9.424, 16.943], [8.981, 5.568, 20.914], [0.184, 5.227, 18.938], [2.012, 4.019, 24.574], [7.262, 1.614, 22.563], [5.556, 9.844, 18.997], [3.766, 6.868, 22.568], [0.25, 1.617, 22.568], [10.306, 1.253, 15.657], [5.511, 5.458, 23.051], [0.256, 9.589, 22.769], [7.261, 6.867, 22.572], [3.567, 8.81, 19.064], [3.757, 9.588, 22.762], [9.006, 4.018, 24.582], [5.549, 4.776, 19.114], [0.612, 6.035, 16.628], [3.759, 8.12, 24.155], [0.149, 6.869, 20.382], [0.258, 8.122, 24.162], [9.008, 5.459, 23.058], [1.75, 8.189, 20.448], [5.509, 1.575, 24.514], [7.258, 8.119, 24.159], [3.757, 1.614, 22.563], [9.101, 8.039, 20.246], [7.26, 9.586, 22.764], [5.51, 6.824, 24.528], [7.342, 7.164, 20.417], [0.256, 2.871, 24.152], [1.699, 2.814, 20.056], [5.509, 10.702, 23.045], [0.26, 6.869, 22.577], [9.006, 9.27, 24.586], [2.006, 10.706, 23.051], [5.506, 4.016, 24.575], [3.759, 7.302, 20.492], [3.864, 6.055, 18.929], [6.868, 3.294, 19.578], [9.149, 2.856, 20.617], [2.006, 1.579, 24.519], [9.006, 10.706, 23.052], [7.407, 1.542, 20.454], [2.011, 5.459, 23.052], [7.232, 8.263, 15.296], [9.004, 1.576, 24.526], [2.072, 5.704, 20.878], [5.52, 5.758, 20.906], [5.455, 0.685, 20.893], [5.145, 9.823, 17.051], [5.621, 2.018, 16.848], [6.93, 6.54, 13.286], [0.377, 2.436, 16.712], [3.764, 5.805, 15.984], [5.646, 3.864, 14.388], [7.479, 2.435, 14.707], [6.467, 3.317, 16.103], [1.748, 9.081, 18.592], [2.288, 9.733, 17.0], [1.757, 8.37, 13.889], [3.185, 5.017, 14.622], [6.049, 7.906, 13.811], [5.043, 3.602, 10.721], [7.822, 3.842, 17.079], [5.034, 6.898, 15.336], [8.086, 8.155, 16.918], [9.085, 8.373, 11.194], [5.599, 8.312, 20.498], [2.501, 7.082, 16.22], [2.074, 2.062, 17.06], [9.755, 4.964, 12.981], [0.622, 10.381, 18.99], [9.996, 2.451, 18.331], [9.856, 2.908, 11.601], [7.347, 5.74, 18.967], [5.212, 4.666, 16.928]]}, "run_times": ["melt and quench of 2 cells with the learned potential PET-MAD, 64 runs (172 atoms): 2,215 to 5,011 s each on 4 vCPUs (AMD EPYC, Intel Xeon).", "r²SCAN relaxation, 128 runs (172 atoms): 112 to 2,247 s each on 16 vCPUs (AMD EPYC, Intel Xeon).", "HSE06 single point, 4 runs (172 atoms): 556 to 752 s each on 16 vCPUs (AMD EPYC, Intel Xeon)."]}